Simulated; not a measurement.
{"formula": "SrScPO", "space_group": "Pmc2_1", "property": "band gap under pressure", "method": {"name": "r²SCAN, from cells of slightly less and more volume with the shape and atoms relaxed, at 0 K", "program": "dft", "known_error": "In our tests of r²SCAN on nine mostly stiff crystals without moments, the gap's dE/d ln V was on average 1.0 eV from the measured one and its dE/dP 7 meV per GPa, though a soft crystal's error per GPa can be many times that."}, "notes": ["The remaining notes are on the crystal's structure and ground state.", "The gap in r²SCAN is typically 20 to 30% too narrow, by our tests."], "caution": "Some of these results are doubtful; see the notes after them.", "structure": {"cell": {"a": 4.506, "b": 6.892, "c": 6.12}, "sites": [["Sr", "2a", 0, 0.2145, 0], ["Sc", "2b", 0.5, 0.3797, 0.4102], ["P", "2a", 0, 0.231, 0.5066], ["O", "2b", 0.5, 0.3726, 0.0792]], "relaxed_in": "r²SCAN", "starting_structure": "a calculated one from the Open Quantum Materials Database"}, "values": {"gap_slope_with_pressure_meV_per_GPa": -32.2, "gap_slope_with_log_volume_eV": 1.74, "least_direct_gap_slope_with_log_volume_eV": 3.41, "hydrostatic_bulk_modulus_GPa": 53.9}, "ground_state": {"method": "r²SCAN", "program": "dft", "energy_above_hull_meV_per_atom": 105, "band_gap_eV": 1.7, "magnetic_order": "none"}, "notes_on_the_results": {"notes": ["With 2% less and more volume (steps of 0.02 in ln V), and the shape and atoms relaxed, the pressure changes by +1.10 and −1.05 GPa, which is a bulk modulus of 53.9 GPa. Each 1% of volume changes a by −0.04%, b by 0.81% and c by 0.23%.", "The r²SCAN gap changes by −36 meV when squeezed and by +33 meV when stretched, so dE/d ln V is 1.74 eV and dE/dP is −32.2 meV per GPa.", "The least direct gap changes by −70 meV when squeezed and by +66 meV when stretched, so its dE/d ln V is 3.41 eV and its dE/dP is −63.3 meV per GPa.", "In this method a strain lowers the structure's energy, so it is mechanically unstable, and these results are for it with its symmetry kept."]}, "run_times": {"this_property": ["r²SCAN relaxation in a fixed cell, 6 runs (8 atoms, 192 k-points): from 10 s (3 steps) to 16 s (5 steps) on 16 vCPUs (AMD EPYC), summing to 72 s.", "r²SCAN single point with band energies, 3 runs (8 atoms, 48 k-points): from 10 s to 13 s (both of those: bands at 57 k-points) on 4 vCPUs, summing to 35 s.", "Together these used 22 vCPU-minutes."]}}